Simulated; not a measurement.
{"film": "amorphous In–Ga oxide (In:Ga = 1:2)", "defect": "one added H", "method": "Plane-wave PAW DFT in VASP 6.6.1, with the potentials In_d, Ga_d_GW, Zn, O and H, at 450 eV, in a periodic amorphous cell of about 72 metal atoms, made self-consistent at the one k-point (¼, ¼, ¼). Each run begins with a rough one in PBEsol, which in a charged cell gives a BRMIX warning, as it starts from neutral atoms. Every run is a single point at a structure that r²SCAN relaxed in our DFT code, in a cell that a learned potential had quenched. A defect's structure is a minimum from a search about one site. It needn't be the lowest there, nor its charge the stable one. The cell has one defect for about 100 O, and a uniform background cancels any charge. Its O are matched to the perfect film's by the least movement, which also names any vacant site, and a distance from the defect is from the nearest of that site and its H. r²SCAN and LAK are meta-GGAs, and HSE06 is a screened hybrid. A shift is a core electron's binding energy, as XPS sees it, less its element's mean in the perfect cell. An initial-state shift has no hole, and is that of the depth of r²SCAN's 1s level, for the metals too. A shift with the hole comes from the cost in total energy of taking an electron from one atom's O 1s, In 3d, Ga 2p or Zn 2p shell and out of the cell, while the valence electrons relax, without spin, and the atoms and the other core electrons are held. That cost less the 1s level's depth is set against its mean over eight O, or two atoms of that metal, drawn at random from the perfect cell, and the difference is added to the initial-state shift. A defect's cell is aligned with the perfect one on the levels of the half of the atoms that lie furthest from the defect. The atoms described are any hydroxyl's O, the nearest metal to any H on metal and, where electrons are trapped, the nearby metal or pair of metals whose spheres gain most s electrons in r²SCAN. Beside an H, those must also match the metals that hold the electrons in our DFT code. If that leaves no O or no metal, the most changed one is added, which is that within 4 Å whose 1s level the defect moves most, up or down. In, Ga and Zn count as bonded to O within 2.65, 2.35 and 2.5 Å, and to H within 2.45, 2.2 and 2.25, and H to O within 1.3.", "film's_making": "The film is modelled by 8 cubic, periodic and stoichiometric cells of 180 atoms, with no surface and no hydrogen of their own. A learned potential cooled each from a melt, at 10 K/ps from 1,900 to 700 K, at no pressure. r²SCAN relaxed the cells to zero pressure, though a cube keeps a shear stress of about 1 GPa, and aged them: it put a vacancy (neutral, and +2) or a proton at each O, or a hydride beside each metal atom, relaxed, undid that and relaxed again, and kept any form that was over 0.04 eV lower with no O–O or metal–metal bond. A wider search can still find lower ones. A sputtered or ALD film isn't made so, and its structure may differ.", "known_errors": "An initial-state shift can have the wrong sign beside a defect: in our first 450 or so defects, r²SCAN's hole added 0.4 to 1.0 eV at a hydroxyl, and took 0.3 to 1.0 eV from a metal with trapped electrons, 0.2 ± 0.1 from a hydride's metal and 0.1 ± 0.2 from an O beside a vacancy. Beside a charged defect that was alone, with no free carriers, the shifts would be roughly 0.2 eV higher for each positive charge and lower for each negative one, which can be 100% of them, and that isn't added. The few drawn atoms leave the zero of the shifts with a hole unsure by about 0.04 eV, or 8% of a shift of 0.5 eV. In five defects' cells, a cutoff of 600 eV or four k-points moved r²SCAN's shifts by at most 0.01 eV, or 2% of their mean size. Between gases, such shifts were within about 5% of those of PySCF with all electrons, though each metal had only two or three gases. No larger cell was tried, and no second code has repeated a film.", "lab_check": "Against hydroxyls' measured O 1s shifts in eight crystalline hydroxides and oxyhydroxides, r²SCAN's were 14% (0.16 eV) off on average, mostly too small, which passes our bar of 25%. LAK's and HSE06's were 12% off. In amorphous InGaZnO₄, ZnGa₂O₄ and ZnAl₂O₄, seven separations of O 1s from a metal's line, less the same in that metal's own oxide, were 92% (0.23 eV) off in r²SCAN, which misses that bar, though the sources themselves scatter by 0.1 to 0.3 eV. The shifts of metal–metal bonds in GaSe and InSe had the right sign and were 33% too small, but are too few for a test. No shift at a vacancy or a hydride was checked.", "series": "XPS shifts: added H atoms in amorphous In–Ga oxide (In:Ga = 1:2)", "cell": {"name": "cell 7, site 89", "atoms_with_no_defect": "In24 Ga48 O108", "side_Å": 13.11, "film's_density_g/cm³": 5.82}, "charge": "−1", "hydrogen_is": "a hydroxyl", "atoms_within_4_Å_of_the_defect_or_described_below,_by_their_numbers_in_this_cell,_xyz_in_Å": "H 180: 0.00 0.00 0.00; O 89: 0.27 -0.05 0.94; O 144: -1.39 -0.40 -1.22; Ga 70: 2.14 -0.06 0.92; Ga 41: -1.24 0.81 1.92; O 73: 1.36 -1.19 -1.66; O 126: -1.55 1.87 0.37; Ga 44: -1.90 -1.72 0.04; O 120: 2.57 0.97 -0.52; O 115: -2.20 -0.82 1.67; Ga 65: -2.61 1.04 -0.92; O 76: -0.77 -3.15 0.44; In 6: 1.91 0.81 -2.54; O 101: 2.44 -1.84 1.22; In 13: -0.38 -1.58 -2.89; O 95: 0.41 2.28 -2.53; O 163: -0.16 1.22 3.37; In 9: 0.71 -3.05 1.92; O 174: 0.66 3.62 0.22; Ga 55: -1.18 3.65 0.50; O 132: 3.02 0.85 2.28; In 1: -3.89 -2.42 -1.30", "about_this_form": ["Its H is bonded as at charge +1, and metals nearby trap the two further electrons. Except in Ga-rich films with no In, such forms nearly always lie over their site's form at +1 in HSE06, even with the Fermi level at the conduction edge."], "atoms": [{"line": "O 1s of atom 89", "is": "a hydroxyl's O", "neighbours_(and_how_many_O_each_metal_has)": "Ga at 1.87 Å (4 O), Ga at 2.00 Å (5 O); H at 0.982 Å", "from_the_defect_Å": 0.98, "in_the_perfect_film": "Ga at 1.82 Å (4 O), Ga at 1.85 Å (5 O), Ga at 1.95 Å (5 O)", "moved_from_there_Å": 0.2, "initial-state_shift_in_r²SCAN_eV": 0.67, "of_which_the_change_from_the_perfect_film_eV": 0.82, "shift_with_the_hole_eV": {"r²SCAN": 1.31, "LAK": 1.43, "HSE06": 1.32}}, {"line": "In 3d of atom 1", "is": "a metal with a share of the trapped electrons", "neighbours": "O at 2.10, 2.10 and 2.17 Å; nearest metal Ga at 2.50 Å", "from_the_defect_Å": 4.76, "in_the_perfect_film": "O at 2.11, 2.11, 2.11, 2.18 and 2.24 Å; nearest metal Ga at 2.97 Å", "moved_from_there_Å": 0.3, "s_electrons_gained_in_r²SCAN": 0.21, "initial-state_shift_in_r²SCAN_eV": 0.26, "of_which_the_change_from_the_perfect_film_eV": -0.29, "shift_with_the_hole_eV": {"r²SCAN": -0.13, "LAK": -0.13, "HSE06": -0.14}}, {"line": "Ga 2p of atom 44", "is": "a metal with a share of the trapped electrons", "neighbours": "O at 1.86, 1.88 and 1.90 Å; nearest metal In at 2.50 Å", "from_the_defect_Å": 2.56, "in_the_perfect_film": "O at 1.84, 1.85, 1.91, 2.03 and 2.11 Å; nearest metal Ga at 2.87 Å", "moved_from_there_Å": 1.35, "s_electrons_gained_in_r²SCAN": 0.12, "initial-state_shift_in_r²SCAN_eV": 0.26, "of_which_the_change_from_the_perfect_film_eV": 0.17, "shift_with_the_hole_eV": {"r²SCAN": -0.2, "LAK": -0.22, "HSE06": -0.2}}], "other_atoms_within_4_Å": {"columns": "the atom (and its neighbours), its distance from the defect in Å, its initial-state shift in r²SCAN, and the change in that from the perfect film, in eV", "rows": ["O 144 (InGa2, was In2Ga2) 1.89 0.20 -0.71", "Ga 70 (4 O) 2.33 0.01 0.20", "Ga 41 (5 O) 2.43 0.14 0.27", "O 73 (In2Ga, was InGa2) 2.45 -0.29 -0.50", "O 126 (Ga3) 2.46 0.12 -0.08", "O 120 (InGa2) 2.79 -0.19 -0.15", "O 115 (Ga3) 2.88 0.39 0.63", "Ga 65 (4 O) 2.96 0.21 -0.17", "O 76 (InGa2) 3.27 0.37 0.20", "In 6 (6 O, was 5 O) 3.29 0.12 -0.28", "O 101 (InGa2) 3.29 0.09 0.07", "In 13 (5 O, was 6 O) 3.31 0.35 -0.02", "O 95 (In2Ga) 3.43 -0.59 -0.34", "O 163 (InGa2) 3.59 0.12 0.09", "In 9 (5 O) 3.67 -0.02 0.04", "O 174 (InGa2) 3.69 0.00 0.05", "Ga 55 (4 O) 3.87 -0.17 -0.09", "O 132 (InGa2) 3.87 0.20 0.03"]}, "initial-state_shifts_in_r²SCAN_of_the_cell's_107_O_other_than_a_hydroxyl's": {"mean_change_from_the_perfect_film_of_the_11_within_4_Å_eV": -0.06, "greatest_eV": {"here": 1.12, "at_the_same_sites_in_the_perfect_film": 1.1}, "number_over_+0.8_eV": {"here": 1, "at_the_same_sites_in_the_perfect_film": 2}}, "rough_addition_to_the_shifts_beside_the_defect_if_it_were_alone,_with_no_background_or_free_carriers,_as_a_point_charge_in_the_film's_calculated_static_permittivity_eV": -0.2, "mean_seconds_for_one_hole_on_16_vCPUs,_with_the_last_two_starting_from_r²SCAN's_orbitals": {"the start in PBEsol": 257, "r²SCAN": 373, "LAK": 506, "HSE06": 2460}, "run_times": ["r²SCAN ground state, with core levels and field gradients, in VASP, 2 runs (180 to 181 atoms): 566 to 724 s each on 16 vCPUs (Intel Xeon).", "single points with a core hole in r²SCAN, then LAK, then HSE06, in VASP, 3 runs (181 atoms): 3,152 to 3,918 s each on 16 vCPUs (AMD EPYC, Intel Xeon).", "LAK ground state, with core levels and field gradients, in VASP (181 atoms): 852 s on 16 vCPUs (Intel Xeon).", "HSE06 ground state, with core levels and field gradients, in VASP (181 atoms): 3,302 s on 16 vCPUs (AMD EPYC)."]}